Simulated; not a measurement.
{"material": "amorphous Si₅₉Y₄₁ oxide", "family": "silicate, aluminate and oxynitride glasses", "design": {"Al": 0, "Mg": 0, "Sr": 0, "La": 0, "Y": 41, "Sc": 0, "Ta": 0, "Ti": 0, "nitrogen": 0}, "nominal_atomic_percent": {"Si": 21.11, "Y": 14.67, "O": 64.22}, "method": "A learned potential (a NEP fitted to r²SCAN) cooled 16 melts of about 398 atoms from 3872 K at 7 K/ps in LAMMPS. Anions were kept from pairing in the melts, and any percentage of N in the name is of the anions. The densities and neighbours are the potential's, at 300 K, over the 16 that stayed amorphous. The mean coordination counts the anions around a cation, which lie within 2.1 Å of Si and 3 Å of Y. The neighbours are counted in the same way. The rest are means over small cells, which the potential quenched faster. r²SCAN in the DFT code relaxed the atoms without spin, in a cell whose volume the potential had set, and HSE06 was run on the result. A gap lies between a cell's highest filled and lowest empty levels at Γ, so tail and defect states count. The formation energy is from the elements' crystals and O₂ and N₂ molecules, with no correction. The quench is many orders of magnitude faster than any real melt's, and the glass has no hydrogen or pores, so a deposited film may be denser or lighter. This composition may crystallise or unmix when it is really melted.", "check_against_measurements": {"summary": "This method's density was compared with 56 measurements on bulk silicate, aluminate and oxynitride glasses, of which 23 were new after the potential's last refit. It was 4% low on average and 11% low at worst, in the only glass with Ta, and a change between two glasses was off by 3.7% (root mean square). Only one glass had Ti, and every one with nitrogen also had Mg, Sr, Sc, Y or La. The number density is the same quantity over the known mean mass, so it has the same errors. No deposited film was compared, and nor was any gap, formation energy or coordination number.", "properties": {"density": {"bar": "met", "least_change_taken_as_resolved": "8%"}, "number density": {"bar": "met", "least_change_taken_as_resolved": "8%"}}}, "density_g_per_cm3": {"mean": 3.502, "standard_error": 0.01}, "atoms_per_nm3": {"mean": 72.128, "standard_error": 0.19}, "mean_coordination": {"mean": 5.042, "standard_error": 0.013}, "formation_energy_ev_per_atom": {"mean": -3.283, "standard_error": 0.006}, "r2scan_gap_ev": {"mean": 4.78, "standard_error": 0.1}, "hse06_gap_ev": {"mean": 5.866, "standard_error": 0.1}, "each_glass_density_g_per_cm3": [3.448, 3.519, 3.519, 3.562, 3.528, 3.468, 3.532, 3.536, 3.498, 3.438, 3.484, 3.544, 3.495, 3.535, 3.49, 3.438], "neighbours": {"Si": {"O": {"number": 4.002, "distance_angstrom": 1.633}}, "Y": {"O": {"number": 6.541, "distance_angstrom": 2.369}}}, "small_cells": {"asked": 6, "relaxed": 6, "with_hse06": 6, "whose_relaxation_ended_early": 0, "with_crystalline_order": 0}, "run_times": ["a learned potential's quench at 7 K/ps in LAMMPS, 4 melts to a run, 4 runs (397 to 402 atoms): 2,798 to 2,908 s each on 4 vCPUs (Intel Xeon).", "a learned potential's quench of 6 small cells in LAMMPS (81 atoms): 306 s on 4 vCPUs (AMD EPYC).", "r²SCAN relaxation, 6 runs (81 atoms): 14 to 54 s each on 16 vCPUs (AMD EPYC, Intel Xeon).", "r²SCAN single point, 6 runs (81 atoms): 6 to 13 s each on 16 vCPUs (AMD EPYC, Intel Xeon).", "HSE06 single point, 6 runs (81 atoms): 14 to 21 s each on 16 vCPUs (AMD EPYC, Intel Xeon)."]}